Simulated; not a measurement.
{"material": "RhGa on F-terminated diamond(001)", "family": "contacts to diamond", "design": {"semiconductor": "diamond", "face": "(001)", "contact": "RhGa", "termination": "F"}, "name": "RhGa on F-terminated diamond(001)", "semiconductor": "diamond", "semiconductor_face": "(001)", "contact": "RhGa", "contact_structure": "relaxed from COD 1540930", "contact_space_group": "Pm-3m", "spin": "none, so any magnetic order is left out", "terminating_element": "F", "segregated_element": null, "method": "Periodic cells of alternating semiconductor and contact, each with two interfaces and its own orientation of the contact, which takes the strain. The learned potential PET-MAD chose each cell's endings and arrangement. Our DFT code then relaxed all but the semiconductor's middle in r²SCAN (PAW, 480 eV). A barrier joins r²SCAN's Fermi level to the bulk's HSE06 band edges through the electrostatic potential in that middle, with spin–orbit coupling in the valence edge. It and the interface energy are means of the cell's two interfaces. The interface energy is against the bulk semiconductor and the strained contact, whose strain energy is the learned potential's, at the chemical potentials given, which are in the middle of any range that is left free, and against the pure element for any added atoms. That with no reservoir has each cell at the potentials that favour it least, of those that the two crystals allow. A relaxation has settled once its forces are under 0.12 eV/Å and the next step promises under 0.03 eV, or once they are under 0.35 eV/Å and two steps have gained under 0.03 eV.", "check_against_measurements": {"summary": "This method failed its comparison with measurements on such contacts. Against published hole barriers of 38 contacts on bare or terminated diamond, it was 0.62 eV off (root mean square), and 0.31 eV too high on average. The difference between two contacts or terminations was 0.66 eV off, which ties with the 0.67 eV of predicting none. Compounds and interface energies are unchecked. That comparison came before terminated faces were made to keep their order, and a rerun of most of those cases was no better. The calculated gap is 5.30 eV, against a measured 5.47 (as quoted by Baumann and Nemanich, Journal of Applied Physics 83, 2072, 1998). So these values are this method's, and aren't known to be a real contact's.", "properties": {}}, "notes": ["the interface energy includes the added atoms' binding, against their own gas or crystal, so it can be negative", "every interface is clean and at 0 K; the search lets the outer 3 to 4 Å of each crystal mix, which for a reactive metal can take up most or all of the contact, as that may be only 11 Å thick", "the search is short and can miss the lowest arrangement, and the barriers have no image lowering or band bending", "the k-mesh is shifted to leave out the zone's centre, so states at a band's very edge aren't sampled; a negative barrier means that the Fermi level lies in the band, and its size is rough", "VASP supplied the band edges' small steps from the k-mesh to the true extrema, and the spin–orbit shift", "each face has one terminating atom for each of its outer atoms, and the search favoured arrangements that keep that layer on it under the contact"], "electron_barrier_eV": 1.89, "hole_barrier_eV": 3.41, "hse06_band_gap_eV": 5.3, "interface_energy_J_per_m2": -2.91, "interface_energy_with_no_reservoir_J_per_m2": -2.91, "values_are": "means over the cells", "cells_without_a_result": 0, "barrier_standard_error_eV": 0.16, "barrier_standard_error_is": "from the 0.23 eV by which such a contact's cells usually scatter", "chemical_potentials_against_the_elements_eV": {"C": 0.0, "Rh": -0.73, "Ga": -0.73}, "cells": [{"contact_face": "(110)", "contact_strains_percent": [2.7, -3.2], "area_angstrom2": 38.0, "formula": "C132F12Ga21Rh21", "electron_barrier_eV": 1.91, "hole_barrier_eV": 3.39, "interface_energy_J_per_m2": -3.0, "k_mesh": [6, 4, 1], "largest_force_eV_per_angstrom": 0.079, "relaxation_settled": true, "thickest_mixed_layer_angstrom": 0.0, "contact_atoms": 42, "contact_atoms_over_3.6_angstrom_from_the_semiconductors": 42, "structure_from_the_learned_potential": {"lattice_angstrom": [[5.035, 0.0, 0.0], [0.0, 7.553, 0.0], [1.061, 3.44, 40.086]], "species": ["Ga", "Ga", "Ga", "Rh", "Rh", "Rh", "Rh", "Rh", "Rh", "Ga", "Ga", "Ga", "F", "F", "F", "F", "F", "F", "C", "C", "C", "C", "C", "C", "C", "C", "C", "C", "C", "C", "C", "C", "C", "C", "C", "C", "C", "C", "C", "C", "C", "C", "C", "C", "C", "C", "C", "C", "C", "C", "C", "C", "C", "C", "C", "C", "C", "C", "C", "C", "C", "C", "C", "C", "C", "C", "C", "C", "C", "C", "C", "C", "C", "C", "C", "C", "C", "C", "C", "C", "C", "C", "C", "C", "C", "C", "C", "C", "C", "C", "C", "C", "C", "C", "C", "C", "C", "C", "C", "C", "C", "C", "C", "C", "C", "C", "C", "C", "C", "C", "C", "C", "C", "C", "C", "C", "C", "C", "C", "C", "C", "C", "C", "C", "C", "C", "C", "C", "C", "C", "C", "C", "C", "C", "C", "C", "C", "C", "C", "C", "C", "C", "C", "C", "C", "C", "C", "C", "C", "C", "F", "F", "F", "F", "F", "F", "Ga", "Ga", "Ga", "Rh", "Rh", "Rh", "Rh", "Rh", "Rh", "Ga", "Ga", "Ga", "Rh", "Ga", "Rh", "Ga", "Rh", "Ga", "Rh", "Ga", "Rh", "Ga", "Rh", "Ga", "Rh", "Ga", "Rh", "Ga", "Rh", "Ga"], "cartesian_positions_angstrom": [[3.711, 1.329, -15.333], [2.034, 3.846, -15.332], [0.355, 6.364, -15.333], [4.551, 3.845, -15.429], [2.873, 6.363, -15.429], [1.194, 1.328, -15.428], [4.551, 7.624, -13.354], [2.874, 2.588, -13.352], [1.193, 5.106, -13.353], [0.355, 2.586, -13.071], [2.032, 7.619, -13.066], [3.71, 5.104, -13.066], [1.252, 6.295, -10.092], [1.245, 3.774, -10.097], [3.792, 6.297, -10.098], [3.792, 1.255, -10.093], [3.794, 3.776, -10.088], [1.245, 1.264, -10.088], [1.707, 3.775, -8.82], [1.712, 6.292, -8.813], [3.33, 1.255, -8.816], [3.329, 6.293, -8.818], [3.326, 3.776, -8.813], [1.714, 1.259, -8.81], [3.7, 7.55, -8.018], [1.338, 2.519, -8.019], [3.694, 2.516, -8.016], [3.699, 5.035, -8.018], [1.343, 7.553, -8.016], [1.342, 5.034, -8.016], [5.038, 5.032, -7.204], [5.036, 2.515, -7.204], [5.038, 7.554, -7.202], [2.521, 5.035, -7.032], [2.522, -0.0, -7.034], [2.514, 2.519, -7.032], [5.038, 6.293, -6.278], [0.001, 3.774, -6.276], [5.037, 1.26, -6.274], [2.519, 6.294, -6.176], [2.517, 3.775, -6.172], [2.518, 1.259, -6.175], [1.248, 6.294, -5.337], [1.246, 1.26, -5.337], [3.792, 6.294, -5.338], [3.789, 3.773, -5.335], [3.792, 1.259, -5.336], [1.244, 3.776, -5.335], [3.788, 2.516, -4.446], [1.246, 7.554, -4.449], [3.79, 7.552, -4.449], [1.244, 5.035, -4.448], [1.247, 2.517, -4.447], [3.791, 5.035, -4.45], [2.518, 0.0, -3.561], [2.518, 2.518, -3.561], [2.518, 5.036, -3.561], [0.0, 0.0, -3.561], [0.0, 2.518, -3.561], [0.0, 5.036, -3.561], [2.518, 1.259, -2.67], [2.518, 3.777, -2.67], [2.518, 6.294, -2.67], [0.0, 1.259, -2.67], [0.0, 3.777, -2.67], [5.036, 6.294, -2.67], [3.777, 6.294, -1.78], [3.777, 1.259, -1.78], [3.777, 3.777, -1.78], [1.259, 6.294, -1.78], [1.259, 1.259, -1.78], [1.259, 3.777, -1.78], [3.777, 7.553, -0.89], [3.777, 2.518, -0.89], [3.777, 5.036, -0.89], [1.259, 7.553, -0.89], [1.259, 2.518, -0.89], [1.259, 5.036, -0.89], [0.0, 5.036, 0.0], [0.0, 0.0, 0.0], [0.0, 2.518, 0.0], [2.518, 5.036, 0.0], [2.518, 0.0, 0.0], [2.518, 2.518, 0.0], [0.0, 6.294, 0.89], [0.0, 1.259, 0.89], [0.0, 3.777, 0.89], [2.518, 6.294, 0.89], [2.518, 1.259, 0.89], [2.518, 3.777, 0.89], [1.259, 3.777, 1.78], [1.259, 6.294, 1.78], [1.259, 1.259, 1.78], [3.777, 3.777, 1.78], [3.777, 6.294, 1.78], [3.777, 1.259, 1.78], [1.259, 5.036, 2.67], [1.259, 7.553, 2.67], [1.259, 2.518, 2.67], [3.777, 5.036, 2.67], [3.777, 7.553, 2.67], [3.777, 2.518, 2.67], [2.518, 2.518, 3.561], [2.518, 5.036, 3.561], [2.518, 0.0, 3.561], [5.036, 2.518, 3.561], [5.036, 5.036, 3.561], [5.036, 0.0, 3.561], [2.516, 1.259, 4.442], [2.514, 6.294, 4.443], [2.515, 3.776, 4.442], [-0.004, 3.776, 4.452], [-0.001, 6.295, 4.452], [5.034, 1.258, 4.451], [1.27, 6.296, 5.338], [1.271, 1.261, 5.335], [1.269, 3.776, 5.336], [3.762, 1.26, 5.337], [3.76, 3.773, 5.336], [3.761, 6.293, 5.335], [3.76, 2.516, 6.229], [3.758, 0.0, 6.224], [1.27, 2.518, 6.224], [1.271, 5.036, 6.224], [3.755, 5.033, 6.222], [1.271, 7.557, 6.225], [-0.001, 2.516, 7.065], [-0.006, 5.035, 7.06], [5.032, 7.553, 7.063], [2.512, 2.516, 7.166], [2.515, 5.036, 7.164], [2.514, 7.553, 7.165], [-0.005, 3.776, 7.919], [-0.003, 1.258, 7.923], [-0.006, 6.294, 7.923], [2.51, 6.294, 8.092], [2.511, 3.777, 8.092], [2.515, 1.258, 8.095], [1.172, 6.295, 8.907], [3.855, 1.254, 8.908], [1.174, 1.261, 8.907], [3.85, 6.283, 8.907], [3.853, 3.78, 8.907], [1.171, 3.768, 8.906], [0.803, 7.556, 9.704], [4.225, 2.517, 9.696], [0.806, 2.514, 9.714], [4.221, 7.542, 9.7], [0.798, 5.032, 9.694], [4.219, 5.033, 9.718], [1.275, 2.508, 10.99], [3.762, 2.521, 10.97], [1.266, 5.029, 10.971], [1.273, 0.004, 10.981], [3.764, 7.545, 10.98], [3.751, 5.031, 10.994], [4.772, 0.994, 13.951], [1.412, 6.032, 13.954], [3.096, 3.513, 13.956], [3.931, 6.035, 14.231], [0.578, 3.517, 14.233], [2.255, 1.001, 14.233], [0.576, 7.29, 16.313], [3.933, 2.256, 16.313], [2.255, 4.773, 16.314], [4.773, 4.774, 16.213], [3.094, 7.292, 16.213], [1.415, 2.256, 16.215], [2.255, 0.996, 18.388], [4.773, 0.996, 18.36], [3.934, 6.032, 18.388], [1.416, 6.032, 18.361], [0.576, 3.513, 18.388], [3.094, 3.514, 18.361], [0.576, 7.289, 20.485], [3.094, 7.289, 20.485], [2.255, 4.771, 20.485], [4.773, 4.772, 20.485], [3.933, 2.253, 20.485], [1.416, 2.254, 20.485], [3.933, 6.029, 22.582], [1.416, 6.03, 22.61], [0.577, 3.512, 22.582], [3.095, 3.512, 22.61], [2.254, 0.994, 22.582], [4.773, 0.994, 22.609]]}, "structure_relaxed_in_r2scan": {"lattice_angstrom": [[5.035, 0.0, 0.0], [0.0, 7.553, 0.0], [1.067, 3.457, 40.977]], "species": ["Ga", "Ga", "Ga", "Rh", "Rh", "Rh", "Rh", "Rh", "Rh", "Ga", "Ga", "Ga", "F", "F", "F", "F", "F", "F", "C", "C", "C", "C", "C", "C", "C", "C", "C", "C", "C", "C", "C", "C", "C", "C", "C", "C", "C", "C", "C", "C", "C", "C", "C", "C", "C", "C", "C", "C", "C", "C", "C", "C", "C", "C", "C", "C", "C", "C", "C", "C", "C", "C", "C", "C", "C", "C", "C", "C", "C", "C", "C", "C", "C", "C", "C", "C", "C", "C", "C", "C", "C", "C", "C", "C", "C", "C", "C", "C", "C", "C", "C", "C", "C", "C", "C", "C", "C", "C", "C", "C", "C", "C", "C", "C", "C", "C", "C", "C", "C", "C", "C", "C", "C", "C", "C", "C", "C", "C", "C", "C", "C", "C", "C", "C", "C", "C", "C", "C", "C", "C", "C", "C", "C", "C", "C", "C", "C", "C", "C", "C", "C", "C", "C", "C", "C", "C", "C", "C", "C", "C", "F", "F", "F", "F", "F", "F", "Ga", "Ga", "Ga", "Rh", "Rh", "Rh", "Rh", "Rh", "Rh", "Ga", "Ga", "Ga", "Rh", "Ga", "Rh", "Ga", "Rh", "Ga", "Rh", "Ga", "Rh", "Ga", "Rh", "Ga", "Rh", "Ga", "Rh", "Ga", "Rh", "Ga"], "cartesian_positions_angstrom": [[3.712, 1.332, -15.835], [2.033, 3.85, -15.835], [0.355, 6.368, -15.836], [4.551, 3.85, -15.963], [2.873, 6.368, -15.963], [1.194, 1.332, -15.963], [4.551, 7.626, -13.857], [2.873, 2.59, -13.857], [1.194, 5.108, -13.857], [0.355, 2.59, -13.522], [2.034, 7.626, -13.52], [3.711, 5.11, -13.524], [1.255, 6.294, -10.099], [1.251, 3.778, -10.102], [3.785, 6.294, -10.102], [3.782, 1.256, -10.1], [3.784, 3.778, -10.099], [1.249, 1.259, -10.099], [1.706, 3.777, -8.834], [1.709, 6.294, -8.831], [3.329, 1.258, -8.832], [3.331, 6.294, -8.833], [3.328, 3.777, -8.831], [1.706, 1.259, -8.831], [3.699, 7.552, -8.026], [1.335, 2.519, -8.027], [3.698, 2.517, -8.026], [3.7, 5.035, -8.025], [1.336, 7.552, -8.026], [1.338, 5.035, -8.025], [5.037, 5.035, -7.211], [5.034, 2.517, -7.212], [5.035, 7.553, -7.211], [2.519, 5.036, -7.039], [2.518, -0.001, -7.04], [2.516, 2.517, -7.04], [5.036, 6.294, -6.286], [-0.0, 3.776, -6.286], [5.036, 1.258, -6.286], [2.518, 6.294, -6.183], [2.517, 3.776, -6.184], [2.517, 1.258, -6.184], [1.245, 6.294, -5.342], [1.246, 1.258, -5.341], [3.79, 6.294, -5.342], [3.79, 3.776, -5.342], [3.79, 1.258, -5.342], [1.245, 3.777, -5.342], [3.789, 2.517, -4.451], [1.246, 7.552, -4.45], [3.789, 7.552, -4.45], [1.246, 5.036, -4.45], [1.246, 2.518, -4.451], [3.789, 5.035, -4.451], [2.518, 0.0, -3.561], [2.518, 2.518, -3.561], [2.518, 5.036, -3.561], [0.0, 0.0, -3.561], [0.0, 2.518, -3.561], [0.0, 5.036, -3.561], [2.518, 1.259, -2.67], [2.518, 3.777, -2.67], [2.518, 6.294, -2.67], [0.0, 1.259, -2.67], [0.0, 3.777, -2.67], [5.036, 6.294, -2.67], [3.777, 6.294, -1.78], [3.777, 1.259, -1.78], [3.777, 3.777, -1.78], [1.259, 6.294, -1.78], [1.259, 1.259, -1.78], [1.259, 3.777, -1.78], [3.777, 7.553, -0.89], [3.777, 2.518, -0.89], [3.777, 5.036, -0.89], [1.259, 7.553, -0.89], [1.259, 2.518, -0.89], [1.259, 5.036, -0.89], [0.0, 5.036, 0.0], [0.0, 0.0, 0.0], [0.0, 2.518, 0.0], [2.518, 5.036, 0.0], [2.518, 0.0, 0.0], [2.518, 2.518, 0.0], [0.0, 6.294, 0.89], [0.0, 1.259, 0.89], [0.0, 3.777, 0.89], [2.518, 6.294, 0.89], [2.518, 1.259, 0.89], [2.518, 3.777, 0.89], [1.259, 3.777, 1.78], [1.259, 6.294, 1.78], [1.259, 1.259, 1.78], [3.777, 3.777, 1.78], [3.777, 6.294, 1.78], [3.777, 1.259, 1.78], [1.259, 5.036, 2.67], [1.259, 7.553, 2.67], [1.259, 2.518, 2.67], [3.777, 5.036, 2.67], [3.777, 7.553, 2.67], [3.777, 2.518, 2.67], [2.518, 2.518, 3.561], [2.518, 5.036, 3.561], [2.518, 0.0, 3.561], [5.036, 2.518, 3.561], [5.036, 5.036, 3.561], [5.036, 0.0, 3.561], [2.517, 1.259, 4.446], [2.517, 6.294, 4.446], [2.517, 3.777, 4.446], [-0.001, 3.776, 4.455], [-0.0, 6.294, 4.455], [5.035, 1.259, 4.455], [1.272, 6.294, 5.34], [1.272, 1.259, 5.341], [1.272, 3.777, 5.341], [3.763, 1.259, 5.34], [3.763, 3.776, 5.34], [3.763, 6.294, 5.341], [3.762, 2.517, 6.231], [3.761, 0.0, 6.23], [1.272, 2.518, 6.23], [1.272, 5.036, 6.231], [3.761, 5.035, 6.23], [1.272, 7.553, 6.23], [-0.001, 2.518, 7.071], [-0.001, 5.036, 7.07], [5.035, 7.553, 7.07], [2.516, 2.518, 7.174], [2.517, 5.036, 7.174], [2.517, 7.554, 7.174], [-0.002, 3.777, 7.926], [-0.001, 1.258, 7.926], [-0.0, 6.294, 7.926], [2.516, 6.295, 8.1], [2.517, 3.777, 8.101], [2.518, 1.259, 8.101], [1.18, 6.295, 8.913], [3.855, 1.257, 8.913], [1.181, 1.26, 8.912], [3.854, 6.293, 8.911], [3.854, 3.777, 8.913], [1.179, 3.776, 8.912], [0.81, 7.554, 9.717], [4.223, 2.518, 9.716], [0.81, 2.518, 9.718], [4.223, 7.551, 9.717], [0.809, 5.035, 9.716], [4.223, 5.036, 9.719], [1.265, 2.516, 10.986], [3.765, 2.517, 10.984], [1.263, 5.034, 10.986], [1.264, 0.002, 10.987], [3.77, 7.551, 10.987], [3.775, 5.038, 10.99], [4.779, 1.014, 14.266], [1.422, 6.051, 14.267], [3.1, 3.532, 14.267], [3.94, 6.049, 14.59], [0.582, 3.53, 14.59], [2.262, 1.014, 14.59], [0.583, 7.307, 16.688], [3.94, 2.272, 16.688], [2.261, 4.789, 16.688], [4.779, 4.789, 16.567], [3.101, 7.307, 16.567], [1.422, 2.272, 16.567], [2.261, 1.013, 18.755], [4.779, 1.013, 18.718], [3.94, 6.048, 18.755], [1.422, 6.048, 18.718], [0.583, 3.531, 18.755], [3.101, 3.53, 18.718], [0.583, 7.307, 20.85], [3.1, 7.307, 20.851], [2.261, 4.789, 20.85], [4.779, 4.789, 20.852], [3.94, 2.272, 20.85], [1.422, 2.271, 20.851], [3.94, 6.048, 22.946], [1.422, 6.048, 22.985], [0.583, 3.53, 22.946], [3.1, 3.53, 22.985], [2.261, 1.012, 22.946], [4.779, 1.013, 22.985]]}}, {"contact_face": "(110)", "contact_strains_percent": [5.0, -5.3], "area_angstrom2": 50.7, "formula": "C160F16Ga28Rh28", "electron_barrier_eV": 1.87, "hole_barrier_eV": 3.43, "interface_energy_J_per_m2": -2.82, "k_mesh": [6, 4, 1], "largest_force_eV_per_angstrom": 0.267, "relaxation_settled": true, "thickest_mixed_layer_angstrom": 0.0, "contact_atoms": 56, "contact_atoms_over_3.6_angstrom_from_the_semiconductors": 56, "structure_from_the_learned_potential": {"lattice_angstrom": [[-5.035, 0.0, 0.0], [-2.518, -10.071, 0.0], [-1.044, 3.871, 38.336]], "species": ["Ga", "Ga", "Ga", "Ga", "Rh", "Rh", "Rh", "Rh", "Rh", "Rh", "Rh", "Rh", "Ga", "Ga", "Ga", "Ga", "F", "F", "F", "F", "F", "F", "F", "F", "C", "C", "C", "C", "C", "C", "C", "C", "C", "C", "C", "C", "C", "C", "C", "C", "C", "C", "C", "C", "C", "C", "C", "C", "C", "C", "C", "C", "C", "C", "C", "C", "C", "C", "C", "C", "C", "C", "C", "C", "C", "C", "C", "C", "C", "C", "C", "C", "C", "C", "C", "C", "C", "C", "C", "C", "C", "C", "C", "C", "C", "C", "C", "C", "C", "C", "C", "C", "C", "C", "C", "C", "C", "C", "C", "C", "C", "C", "C", "C", "C", "C", "C", "C", "C", "C", "C", "C", "C", "C", "C", "C", "C", "C", "C", "C", "C", "C", "C", "C", "C", "C", "C", "C", "C", "C", "C", "C", "C", "C", "C", "C", "C", "C", "C", "C", "C", "C", "C", "C", "C", "C", "C", "C", "C", "C", "C", "C", "C", "C", "C", "C", "C", "C", "C", "C", "C", "C", "C", "C", "C", "C", "C", "C", "C", "C", "C", "C", "C", "C", "C", "C", "C", "C", "C", "C", "C", "C", "C", "C", "F", "F", "F", "F", "F", "F", "F", "F", "Ga", "Ga", "Ga", "Ga", "Rh", "Rh", "Rh", "Rh", "Rh", "Rh", "Rh", "Rh", "Ga", "Ga", "Ga", "Ga", "Rh", "Ga", "Rh", "Ga", "Rh", "Ga", "Rh", "Ga", "Rh", "Ga", "Rh", "Ga", "Rh", "Ga", "Rh", "Ga", "Rh", "Ga", "Rh", "Ga", "Rh", "Ga", "Rh", "Ga"], "cartesian_positions_angstrom": [[-3.88, -3.827, -14.484], [-0.734, -1.31, -14.482], [-1.991, -6.344, -14.481], [-5.139, -8.863, -14.478], [-3.252, -1.308, -14.582], [-4.509, -6.347, -14.582], [-1.362, -3.828, -14.581], [-2.622, -8.862, -14.579], [-4.822, -2.568, -12.499], [-2.937, -5.084, -12.499], [-4.194, -10.127, -12.495], [-6.082, -7.598, -12.494], [-3.566, -7.606, -12.22], [-6.714, -10.118, -12.218], [-5.456, -5.084, -12.216], [-2.307, -2.572, -12.214], [-6.294, -5.051, -9.209], [-3.785, -2.507, -9.204], [-1.255, -2.502, -9.202], [-3.771, -5.044, -9.208], [-1.25, -0.014, -9.206], [-3.766, -0.012, -9.207], [-6.293, -7.538, -9.204], [-3.776, -7.543, -9.204], [-3.774, -2.974, -7.929], [-1.256, -2.97, -7.926], [-1.26, -4.587, -7.93], [-3.776, -4.589, -7.929], [-3.777, -9.623, -7.93], [-3.775, -8.006, -7.925], [-6.292, -8.004, -7.928], [-6.292, -9.622, -7.928], [-2.518, -2.605, -7.13], [-5.032, -2.6, -7.13], [-5.037, -4.956, -7.134], [-2.517, -4.957, -7.133], [-2.516, -7.635, -7.131], [-2.516, -9.989, -7.132], [-5.033, -7.638, -7.13], [-5.035, -9.99, -7.133], [-2.521, -1.261, -6.319], [-2.519, -6.295, -6.314], [-5.038, -6.296, -6.317], [-5.033, -1.259, -6.318], [-2.517, -3.783, -6.146], [-5.035, -3.78, -6.148], [-5.034, -8.815, -6.148], [-2.516, -8.813, -6.148], [-6.295, -6.292, -5.386], [-3.779, -6.296, -5.387], [-1.26, -1.258, -5.391], [-3.777, -1.257, -5.386], [-3.776, -8.813, -5.295], [-3.777, -3.777, -5.294], [-6.292, -8.811, -5.292], [-1.258, -3.776, -5.295], [-3.776, -2.509, -4.452], [-3.777, -0.008, -4.448], [-1.259, -2.508, -4.45], [-3.776, -5.044, -4.451], [-6.294, -5.043, -4.45], [-6.294, -7.542, -4.45], [-1.259, -0.009, -4.448], [-3.776, -7.546, -4.45], [-5.036, -10.071, -3.561], [-5.036, -7.553, -3.561], [-5.036, -5.036, -3.561], [-2.518, -10.071, -3.561], [-2.518, -7.553, -3.561], [-2.518, -5.036, -3.561], [-2.518, -2.518, -3.561], [-5.036, -2.518, -3.561], [-5.036, -8.812, -2.67], [-5.036, -6.294, -2.67], [-5.036, -3.777, -2.67], [-2.518, -8.812, -2.67], [-2.518, -6.294, -2.67], [-2.518, -3.777, -2.67], [-2.518, -1.259, -2.67], [-5.036, -1.259, -2.67], [-1.259, -1.259, -1.78], [-3.777, -8.812, -1.78], [-3.777, -6.294, -1.78], [-3.777, -1.259, -1.78], [-6.294, -8.812, -1.78], [-6.294, -6.294, -1.78], [-1.259, -3.777, -1.78], [-3.777, -3.777, -1.78], [-3.777, -10.071, -0.89], [-3.777, -7.553, -0.89], [-3.777, -5.036, -0.89], [-3.777, 0.0, -0.89], [-6.294, -7.553, -0.89], [-6.294, -5.036, -0.89], [-1.259, -2.518, -0.89], [-3.777, -2.518, -0.89], [-5.036, -2.518, 0.0], [-2.518, -10.071, 0.0], [-2.518, -7.553, 0.0], [-2.518, -2.518, 0.0], [-5.036, -10.071, 0.0], [-5.036, -7.553, 0.0], [-5.036, -5.036, 0.0], [-2.518, -5.036, 0.0], [-5.036, -1.259, 0.89], [-2.518, -8.812, 0.89], [-2.518, -6.294, 0.89], [-2.518, -1.259, 0.89], [-5.036, -8.812, 0.89], [-5.036, -6.294, 0.89], [-5.036, -3.777, 0.89], [-2.518, -3.777, 0.89], [-3.777, -3.777, 1.78], [-3.777, -1.259, 1.78], [-6.294, -8.812, 1.78], [-1.259, -3.777, 1.78], [-1.259, -1.259, 1.78], [-3.777, -8.812, 1.78], [-3.777, -6.294, 1.78], [-6.294, -6.294, 1.78], [-3.777, -2.518, 2.67], [-6.294, -10.071, 2.67], [-6.294, -7.553, 2.67], [-1.259, -2.518, 2.67], [-3.777, -10.071, 2.67], [-3.777, -7.553, 2.67], [-3.777, -5.036, 2.67], [-1.259, -5.036, 2.67], [-2.518, -5.036, 3.561], [-2.518, -2.518, 3.561], [-5.036, -10.071, 3.561], [-5.036, -5.036, 3.561], [-5.036, -2.518, 3.561], [-2.518, -10.071, 3.561], [-2.518, -7.553, 3.561], [-5.036, -7.553, 3.561], [-5.038, -6.28, 4.452], [-2.519, -6.28, 4.451], [-5.037, -1.247, 4.449], [-2.52, -8.827, 4.452], [-5.037, -8.827, 4.451], [-5.037, -3.788, 4.449], [-2.518, -3.789, 4.448], [-2.522, -1.246, 4.448], [-6.297, -6.282, 5.339], [-1.262, -1.244, 5.336], [-3.779, -8.829, 5.339], [-3.778, -6.277, 5.337], [-3.777, -3.79, 5.337], [-6.294, -8.826, 5.342], [-1.261, -3.792, 5.336], [-3.779, -1.245, 5.34], [-6.295, -7.552, 6.18], [-3.777, -7.553, 6.175], [-1.261, -2.519, 6.181], [-3.78, -2.518, 6.182], [-3.78, -5.033, 6.278], [-1.263, -0.002, 6.281], [-6.295, -5.035, 6.277], [-6.298, -10.072, 6.282], [-5.036, -7.554, 7.035], [-5.039, -2.514, 7.039], [-2.52, -2.518, 7.039], [-2.518, -7.552, 7.034], [-5.039, 0.006, 7.21], [-2.519, -5.039, 7.205], [-5.038, -5.038, 7.207], [-2.52, 0.001, 7.208], [-2.516, -8.723, 8.025], [-2.518, -6.378, 8.023], [-5.04, -6.38, 8.021], [-5.038, -8.728, 8.024], [-5.038, -3.696, 8.018], [-2.522, -1.338, 8.023], [-2.52, -3.696, 8.02], [-5.04, -1.337, 8.02], [-6.293, -8.356, 8.82], [-3.779, -6.746, 8.813], [-1.261, -3.322, 8.81], [-3.776, -8.362, 8.823], [-6.298, -6.741, 8.822], [-3.782, -1.714, 8.816], [-1.26, -1.709, 8.816], [-3.778, -3.329, 8.814], [-3.781, -6.288, 10.089], [-6.285, -8.817, 10.098], [-3.773, -8.824, 10.104], [-6.304, -6.276, 10.101], [-1.256, -3.782, 10.084], [-3.784, -1.249, 10.092], [-3.766, -3.793, 10.096], [-1.256, -1.242, 10.093], [-2.718, -6.259, 13.077], [-4.613, -3.728, 13.079], [-5.876, -8.762, 13.081], [-1.459, -1.223, 13.081], [-3.359, -8.765, 13.344], [-3.977, -1.211, 13.342], [-2.095, -3.74, 13.349], [-5.237, -6.241, 13.351], [-6.813, -7.51, 15.433], [-5.556, -2.47, 15.433], [-4.926, -10.026, 15.436], [-3.667, -4.99, 15.439], [-7.443, -10.026, 15.329], [-3.038, -2.473, 15.332], [-4.295, -7.508, 15.334], [-6.184, -4.99, 15.338], [-5.241, -6.25, 17.505], [-2.722, -6.249, 17.48], [-2.093, -3.729, 17.505], [-4.611, -3.73, 17.48], [-3.982, -1.213, 17.504], [-1.464, -1.212, 17.48], [-3.352, -8.766, 17.504], [-5.869, -8.767, 17.48], [-3.667, -4.99, 19.594], [-6.184, -4.99, 19.595], [-5.555, -2.472, 19.596], [-3.037, -2.472, 19.595], [-4.926, -10.025, 19.595], [-7.443, -10.025, 19.595], [-6.814, -7.508, 19.595], [-4.296, -7.507, 19.595], [-2.093, -3.732, 21.686], [-4.61, -3.731, 21.711], [-3.981, -1.213, 21.685], [-1.463, -1.214, 21.711], [-3.352, -8.766, 21.685], [-5.869, -8.766, 21.711], [-5.24, -6.247, 21.685], [-2.722, -6.248, 21.711]]}, "structure_relaxed_in_r2scan": {"lattice_angstrom": [[-5.035, 0.0, 0.0], [-2.518, -10.071, 0.0], [-1.064, 3.883, 39.261]], "species": ["Ga", "Ga", "Ga", "Ga", "Rh", "Rh", "Rh", "Rh", "Rh", "Rh", "Rh", "Rh", "Ga", "Ga", "Ga", "Ga", "F", "F", "F", "F", "F", "F", "F", "F", "C", "C", "C", "C", "C", "C", "C", "C", "C", "C", "C", "C", "C", "C", "C", "C", "C", "C", "C", "C", "C", "C", "C", "C", "C", "C", "C", "C", "C", "C", "C", "C", "C", "C", "C", "C", "C", "C", "C", "C", "C", "C", "C", "C", "C", "C", "C", "C", "C", "C", "C", "C", "C", "C", "C", "C", "C", "C", "C", "C", "C", "C", "C", "C", "C", "C", "C", "C", "C", "C", "C", "C", "C", "C", "C", "C", "C", "C", "C", "C", "C", "C", "C", "C", "C", "C", "C", "C", "C", "C", "C", "C", "C", "C", "C", "C", "C", "C", "C", "C", "C", "C", "C", "C", "C", "C", "C", "C", "C", "C", "C", "C", "C", "C", "C", "C", "C", "C", "C", "C", "C", "C", "C", "C", "C", "C", "C", "C", "C", "C", "C", "C", "C", "C", "C", "C", "C", "C", "C", "C", "C", "C", "C", "C", "C", "C", "C", "C", "C", "C", "C", "C", "C", "C", "C", "C", "C", "C", "C", "C", "F", "F", "F", "F", "F", "F", "F", "F", "Ga", "Ga", "Ga", "Ga", "Rh", "Rh", "Rh", "Rh", "Rh", "Rh", "Rh", "Rh", "Ga", "Ga", "Ga", "Ga", "Rh", "Ga", "Rh", "Ga", "Rh", "Ga", "Rh", "Ga", "Rh", "Ga", "Rh", "Ga", "Rh", "Ga", "Rh", "Ga", "Rh", "Ga", "Rh", "Ga", "Rh", "Ga", "Rh", "Ga"], "cartesian_positions_angstrom": [[-3.872, -3.831, -14.952], [-0.725, -1.313, -14.952], [-1.984, -6.348, -14.952], [-5.131, -8.866, -14.952], [-3.243, -1.312, -15.076], [-4.502, -6.348, -15.075], [-1.355, -3.83, -15.076], [-2.614, -8.866, -15.076], [-4.816, -2.571, -12.954], [-2.927, -5.09, -12.954], [-4.187, -10.125, -12.954], [-6.076, -7.607, -12.954], [-3.558, -7.607, -12.684], [-6.705, -10.125, -12.685], [-5.445, -5.089, -12.683], [-2.298, -2.572, -12.685], [-6.298, -5.028, -9.209], [-3.78, -2.514, -9.21], [-1.254, -2.51, -9.21], [-3.778, -5.039, -9.215], [-1.264, -0.007, -9.214], [-3.776, -0.016, -9.2], [-6.299, -7.55, -9.201], [-3.78, -7.555, -9.202], [-3.778, -2.961, -7.939], [-1.259, -2.961, -7.939], [-1.261, -4.582, -7.938], [-3.779, -4.583, -7.945], [-3.776, -9.626, -7.943], [-3.778, -8.004, -7.932], [-6.297, -8.002, -7.931], [-6.294, -9.625, -7.933], [-2.519, -2.595, -7.132], [-5.036, -2.594, -7.131], [-5.036, -4.952, -7.133], [-2.521, -4.951, -7.133], [-2.521, -7.629, -7.126], [-2.521, -9.996, -7.131], [-5.036, -7.629, -7.127], [-5.032, -9.996, -7.132], [-2.516, -1.26, -6.315], [-2.519, -6.289, -6.319], [-5.036, -6.289, -6.318], [-5.036, -1.26, -6.314], [-2.519, -3.773, -6.145], [-5.037, -3.774, -6.145], [-5.036, -8.813, -6.148], [-2.519, -8.814, -6.148], [-6.295, -6.293, -5.394], [-3.777, -6.292, -5.394], [-1.258, -1.256, -5.39], [-3.775, -1.258, -5.392], [-3.778, -8.81, -5.294], [-3.778, -3.776, -5.293], [-6.295, -8.811, -5.296], [-1.26, -3.772, -5.293], [-3.777, -2.507, -4.45], [-3.776, -0.008, -4.451], [-1.259, -2.504, -4.449], [-3.776, -5.045, -4.45], [-6.294, -5.044, -4.452], [-6.294, -7.542, -4.452], [-1.259, -0.007, -4.45], [-3.777, -7.54, -4.452], [-5.036, -10.071, -3.561], [-5.036, -7.553, -3.561], [-5.036, -5.036, -3.561], [-2.518, -10.071, -3.561], [-2.518, -7.553, -3.561], [-2.518, -5.036, -3.561], [-2.518, -2.518, -3.561], [-5.036, -2.518, -3.561], [-5.036, -8.812, -2.67], [-5.036, -6.294, -2.67], [-5.036, -3.777, -2.67], [-2.518, -8.812, -2.67], [-2.518, -6.294, -2.67], [-2.518, -3.777, -2.67], [-2.518, -1.259, -2.67], [-5.036, -1.259, -2.67], [-1.259, -1.259, -1.78], [-3.777, -8.812, -1.78], [-3.777, -6.294, -1.78], [-3.777, -1.259, -1.78], [-6.294, -8.812, -1.78], [-6.294, -6.294, -1.78], [-1.259, -3.777, -1.78], [-3.777, -3.777, -1.78], [-3.777, -10.071, -0.89], [-3.777, -7.553, -0.89], [-3.777, -5.036, -0.89], [-3.777, 0.0, -0.89], [-6.294, -7.553, -0.89], [-6.294, -5.036, -0.89], [-1.259, -2.518, -0.89], [-3.777, -2.518, -0.89], [-5.036, -2.518, 0.0], [-2.518, -10.071, 0.0], [-2.518, -7.553, 0.0], [-2.518, -2.518, 0.0], [-5.036, -10.071, 0.0], [-5.036, -7.553, 0.0], [-5.036, -5.036, 0.0], [-2.518, -5.036, 0.0], [-5.036, -1.259, 0.89], [-2.518, -8.812, 0.89], [-2.518, -6.294, 0.89], [-2.518, -1.259, 0.89], [-5.036, -8.812, 0.89], [-5.036, -6.294, 0.89], [-5.036, -3.777, 0.89], [-2.518, -3.777, 0.89], [-3.777, -3.777, 1.78], [-3.777, -1.259, 1.78], [-6.294, -8.812, 1.78], [-1.259, -3.777, 1.78], [-1.259, -1.259, 1.78], [-3.777, -8.812, 1.78], [-3.777, -6.294, 1.78], [-6.294, -6.294, 1.78], [-3.777, -2.518, 2.67], [-6.294, -10.071, 2.67], [-6.294, -7.553, 2.67], [-1.259, -2.518, 2.67], [-3.777, -10.071, 2.67], [-3.777, -7.553, 2.67], [-3.777, -5.036, 2.67], [-1.259, -5.036, 2.67], [-2.518, -5.036, 3.561], [-2.518, -2.518, 3.561], [-5.036, -10.071, 3.561], [-5.036, -5.036, 3.561], [-5.036, -2.518, 3.561], [-2.518, -10.071, 3.561], [-2.518, -7.553, 3.561], [-5.036, -7.553, 3.561], [-5.037, -6.282, 4.451], [-2.52, -6.28, 4.451], [-5.039, -1.246, 4.452], [-2.52, -8.825, 4.45], [-5.036, -8.825, 4.45], [-5.036, -3.789, 4.45], [-2.518, -3.789, 4.451], [-2.519, -1.247, 4.452], [-6.296, -6.279, 5.343], [-1.261, -1.241, 5.345], [-3.778, -8.827, 5.342], [-3.779, -6.282, 5.343], [-3.778, -3.795, 5.342], [-6.296, -8.826, 5.341], [-1.259, -3.791, 5.342], [-3.778, -1.247, 5.344], [-6.297, -7.553, 6.181], [-3.781, -7.555, 6.183], [-1.26, -2.517, 6.183], [-3.778, -2.522, 6.181], [-3.776, -5.038, 6.286], [-1.26, 0.003, 6.289], [-6.298, -5.033, 6.286], [-6.296, -10.07, 6.283], [-5.04, -7.554, 7.034], [-5.036, -2.516, 7.034], [-2.52, -2.521, 7.032], [-2.52, -7.55, 7.034], [-5.034, 0.008, 7.208], [-2.519, -5.039, 7.209], [-5.037, -5.038, 7.205], [-2.522, 0.002, 7.206], [-2.523, -8.727, 8.024], [-2.52, -6.374, 8.026], [-5.037, -6.374, 8.02], [-5.032, -8.733, 8.023], [-5.035, -3.7, 8.017], [-2.519, -1.338, 8.016], [-2.519, -3.7, 8.021], [-5.038, -1.332, 8.016], [-6.293, -8.358, 8.821], [-3.78, -6.742, 8.83], [-1.258, -3.325, 8.82], [-3.779, -8.361, 8.835], [-6.294, -6.738, 8.83], [-3.779, -1.71, 8.817], [-1.259, -1.707, 8.821], [-3.778, -3.33, 8.824], [-3.781, -6.285, 10.097], [-6.289, -8.81, 10.089], [-3.783, -8.813, 10.103], [-6.297, -6.281, 10.096], [-1.258, -3.782, 10.087], [-3.782, -1.264, 10.086], [-3.77, -3.793, 10.088], [-1.253, -1.259, 10.093], [-2.734, -6.24, 13.472], [-4.622, -3.725, 13.471], [-5.878, -8.76, 13.474], [-1.475, -1.205, 13.473], [-3.36, -8.76, 13.728], [-3.993, -1.207, 13.729], [-2.103, -3.723, 13.728], [-5.252, -6.242, 13.728], [-6.824, -7.501, 15.843], [-5.566, -2.466, 15.843], [-4.936, -10.018, 15.842], [-3.677, -4.983, 15.842], [-7.454, -10.019, 15.728], [-3.048, -2.466, 15.728], [-4.306, -7.501, 15.727], [-6.195, -4.983, 15.727], [-5.25, -6.242, 17.915], [-2.732, -6.242, 17.888], [-2.104, -3.725, 17.915], [-4.621, -3.724, 17.888], [-3.991, -1.206, 17.915], [-1.474, -1.207, 17.888], [-3.362, -8.76, 17.915], [-5.88, -8.76, 17.888], [-3.677, -4.983, 20.014], [-6.195, -4.983, 20.015], [-5.565, -2.466, 20.013], [-3.048, -2.466, 20.015], [-4.936, -10.019, 20.014], [-7.454, -10.019, 20.015], [-6.824, -7.501, 20.013], [-4.306, -7.501, 20.015], [-2.103, -3.724, 22.112], [-4.621, -3.724, 22.143], [-3.992, -1.207, 22.112], [-1.474, -1.207, 22.143], [-3.362, -8.76, 22.112], [-5.88, -8.76, 22.143], [-5.251, -6.242, 22.112], [-2.733, -6.242, 22.142]]}}], "run_times": ["structure search with the learned potential PET-MAD, 3 runs (186 to 235 atoms): 767 to 1,449 s each on 16 vCPUs (AMD EPYC, Intel Xeon).", "r²SCAN relaxation in our DFT code, 2 runs (186 to 232 atoms): 539 to 934 s each on 16 vCPUs (AMD EPYC).", "r²SCAN single point in our DFT code, 2 runs (186 to 232 atoms): 1,172 to 1,814 s each on 16 vCPUs (AMD EPYC, Intel Xeon)."]}